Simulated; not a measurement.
{"formula": "Ba2Fe2Ti4O13", "space_group": "C2/m", "property": "lattice thermal conductivity", "of": {"temperature_K": 600}, "method": {"name": "the phonons' Boltzmann equation with three-phonon, four-phonon and isotope scattering but none by spins, and wave-like tunnelling between branches, on forces from r²SCAN+U", "program": "The DFT code, phono3py 4.13 and FourPhonon 1.3, with our own scripts for the force constants", "known_error": "In our test of r²SCAN near 300 K on 7 crystals with such strongly damped phonons, it was typically a factor of 1.4 from the measured value, and mostly too low. None of those was a metal or a magnet, or held hydrogen."}, "notes": ["The crystal is taken as perfectly ordered, and any mixing of its elements on one kind of site, as in a solid solution, would usually lower the conductivity, and greatly if their masses differ widely.", "The conductivity is a mean over directions, for the perfect lattice as it is at 0 K, whether or not that survives to this temperature.", "The force constants were fitted to the forces in 36 randomly displaced supercells, with Born charges found by perturbation theory with PBEsol+U, on the crystal as relaxed in that, with a U of 3.5 eV on Fe.", "The strongest bonds set the cubic forces' share, which says little of a loosely held atom.", "The carriers' medians are weighted by the heat that each mode carries, and that of the free path needn't be the product of the other two. These medians follow whichever modes still carry the heat, so more scattering can raise them.", "Branches are counted from the lowest at each wavevector.", "The phonons' mesh has 330 wavevectors, and a listed mode's share of the heat is that of all its equivalent wavevectors together. The modes nearest Γ also stand for the longer waves that the mesh misses, so their shares, and those of the lowest frequencies, depend on the mesh.", "Tunnelling between branches is in the conductivity, and is left out of the shares of the heat and of the medians.", "An element's sites are numbered in the order in which the structure lists them.", "The heat capacity and the diffusivity too are the vibrations' alone.", "Wavevectors q are in the reciprocal axes of the conventional cell.", "The remaining notes are on the crystal's structure and ground state.", "In our tests on oxides, the gap in r²SCAN with a U missed measured ones by 0.5 eV on average, and was about as often too wide as too narrow.", "r²SCAN+U can choose the wrong magnetic order, or give one to a crystal that really has none."], "caution": "Some of these results are doubtful; see the notes after them.", "values": {"conductivity_W_per_m_K": 2.4, "conductivity_by_axis_W_per_m_K": {"a": 1.9, "b": 2.9, "c": 2.3}, "isotopically_pure_conductivity_W_per_m_K": 2.4, "conductivity_in_100_nm_grains_W_per_m_K": 2.1, "conductivity_by_axis_within_one_100_nm_grain_W_per_m_K": {"a": 1.6, "b": 2.7, "c": 2.0}, "frequency_below_which_heat_is_carried_in_100_nm_grains_cm-1": {"50%": 78, "90%": 380}, "percent_of_heat_by_the_lowest_three_branches_in_100_nm_grains": 49, "lattice_thermal_diffusivity_mm2_per_s": 0.79, "isochoric_heat_capacity_MJ_per_m3_K": 3.01, "heat_carriers": {"median_free_path_nm": 11, "median_speed_km_per_s": 3.1, "median_lifetime_ps": 3.5, "percent_of_heat_capacity_that_carries_half_the_heat": 0.55}, "frequency_below_which_heat_is_carried_cm-1": {"50%": 61, "90%": 342}, "percent_of_heat_by_frequency_cm-1": {"0 to 50": 38, "50 to 100": 25, "100 to 150": 11, "150 to 200": 6, "200 to 250": 3, "250 to 300": 4, "300 to 350": 4, "350 to 400": 2, "400 to 450": 1, "450 to 500": 1, "over 500": 5}, "percent_of_heat_by_branch": {"1": 20, "2": 22, "3": 15, "4": 2, "5": 3, "6": 2, "7 to 63": 35}, "modes_that_carry_the_most_heat": [{"branch": 3, "at": "q = (1/3, 0, 0)", "equivalent_wavevectors": 2, "frequency_cm-1": 43, "speed_km_per_s": 5.7, "lifetime_ps": 14, "percent_of_heat": 5.1}, {"branch": 2, "at": "q = (0, 0, 1/5)", "equivalent_wavevectors": 2, "frequency_cm-1": 30, "speed_km_per_s": 3.9, "lifetime_ps": 22, "percent_of_heat": 3.8}, {"branch": 2, "at": "q = (0, 1/11, 0)", "equivalent_wavevectors": 2, "frequency_cm-1": 32, "speed_km_per_s": 4.0, "lifetime_ps": 16, "percent_of_heat": 3.0}, {"branch": 1, "at": "q = (1/3, 0, 0)", "equivalent_wavevectors": 2, "frequency_cm-1": 25, "speed_km_per_s": 3.3, "lifetime_ps": 20, "percent_of_heat": 2.4}, {"branch": 3, "at": "q = (0, 0, 1/5)", "equivalent_wavevectors": 2, "frequency_cm-1": 49, "speed_km_per_s": 5.6, "lifetime_ps": 6.7, "percent_of_heat": 2.4}, {"branch": 1, "at": "q = (0, 1/11, 0)", "equivalent_wavevectors": 2, "frequency_cm-1": 29, "speed_km_per_s": 3.6, "lifetime_ps": 15, "percent_of_heat": 2.3}, {"branch": 3, "at": "q = (0, 1/11, 0)", "equivalent_wavevectors": 2, "frequency_cm-1": 58, "speed_km_per_s": 6.7, "lifetime_ps": 3.9, "percent_of_heat": 2.2}, {"branch": 1, "at": "q = (0, 0, 1/5)", "equivalent_wavevectors": 2, "frequency_cm-1": 25, "speed_km_per_s": 3.2, "lifetime_ps": 18, "percent_of_heat": 2.0}], "heat_capacity_weighted_anharmonic_linewidth_percent_of_frequency": 6.5, "cubic_forces_at_classical_thermal_displacements_percent_of_harmonic": 20, "four_phonon_percent_of_heat_carrying_phonons_scattering": 11, "tunnelling_percent_of_conductivity": 38}, "structure": {"cell": {"a": 15.257, "b": 3.893, "c": 9.161, "beta": 98.69}, "sites": [["Ba", "4i", 0.4499, 0, 0.2314], ["Fe", "4i", 0.2408, 0, 0.7673], ["Ti", "4i", 0.1212, 0, 0.0898], ["Ti", "4i", 0.168, 0, 0.4378], ["O", "2a", 0, 0, 0], ["O", "4i", 0.0708, 0, 0.299], ["O", "4i", 0.1286, 0, 0.6148], ["O", "4i", 0.1642, 0, 0.9151], ["O", "4i", 0.2354, 0, 0.2404], ["O", "4i", 0.2992, 0, 0.569], ["O", "4i", 0.3683, 0, 0.8874]], "relaxed_in": "r²SCAN+U (U = 2.5 eV on Fe and 1.4 eV on Ti)", "starting_structure": "a calculated one from the Alexandria database"}, "ground_state": {"method": "r²SCAN+U", "program": "dft", "energy_above_hull_meV_per_atom": 7, "magnetic_order": "antiferromagnetic"}, "notes_on_the_results": {"notes": ["The forces are those of the antiferromagnetic state that was calculated, at 0 K. Its spins then have less symmetry than the crystal, so the fit averages the force constants over their domains, and misses the harmonic forces by 0.1%. Heat that the spins carry is left out, and so is their scattering of phonons. That scattering would lower the lattice's part, above all where the spins are disordered. In our test at 300 K, MnF₂, MnO and MnTe, and NiO and Fe₂O₃ with a U, came out at 0.7 to 1.4 times their measured conductivities, but Cr₂O₃ at 3.4 times.", "The conductivity would be 8% higher without four-phonon scattering, and unchanged in the relaxation-time approximation.", "Our own correction for the longest sound waves, which phono3py's mesh samples poorly, gives 11% of the conductivity.", "The grains' walls are taken to scatter every phonon. The conductivity in grains includes 0.91 W/(m K) of tunnelling, which was calculated again with the walls' scattering added to the modes' widths. The values by axis within one grain include tunnelling.", "Tunnelling isn't calculated again for the mean values without four-phonon scattering and with one isotope of each element, but is held at 0.91 W/(m K).", "By the fitted force constants, the lowest optical mode at Γ is 77 cm⁻¹, moving the atoms mostly along c, with 95% of its kinetic energy on Ba; and the lowest mode of the waves that double the cell, at q = (0, 0, 1/2), is 49 cm⁻¹, moving the atoms mostly along a, with 42% of its kinetic energy on Ba, 24% on O, 18% on Ti (17% on Ti1) and 16% on Fe. A mode can be low because its atoms are heavy, so these shares needn't show which atom is held most loosely.", "At 600 K its phonons are strongly damped. Heat then also shifts their frequencies, which is left out, and can change the value by a third or more.", "A separate calculation of its harmonic spectrum, by frozen waves, found no imaginary mode at its own wavevectors."]}, "run_times": {"this_property": ["Drawing of randomly displaced supercells: 3 s on 4 vCPUs (AMD EPYC).", "r²SCAN+U single point, 40 runs (spin-polarised): from 24 s (126 atoms, 2 k-points) to 2.6 min (210 atoms, 4 k-points) on 16 vCPUs (AMD EPYC), summing to 41 min.", "PBEsol+U single point, 2 runs (42 atoms, spin-polarised): 12 s (18 k-points) and 31 s (80 k-points) on 16 vCPUs (AMD EPYC).", "PBEsol+U relaxation (42 atoms, 18 k-points, spin-polarised, 6 steps): 22 s on 16 vCPUs (AMD EPYC).", "PBEsol+U single point with band energies, 2 runs (42 atoms, 80 k-points, spin-polarised): 53 s (bands at 60 k-points) and 99 s (bands at 107 k-points) on 16 vCPUs (AMD EPYC).", "PBEsol+U DFPT permittivity and Born charges with their ground state (42 atoms, 36 k-points, further k-points of its own for the field's response, spin-polarised): 2.4 min on 16 vCPUs (AMD EPYC).", "phono3py and FourPhonon, phonon Boltzmann transport with three-phonon scattering and randomly sampled four-phonon processes, after a fit of force constants to given forces (21 atoms, 330 three-phonon q-points): 7.5 min on 16 vCPUs (AMD EPYC).", "Together these used 15 vCPU-hours."]}}